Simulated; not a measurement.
{"formula": "La2Pd4InAl3", "space_group": "P-4m2", "property": "orbital make-up of the electronic states", "method": {"name": "r²SCAN, with Löwdin's projections of the states", "program": "our DFT code", "known_error": "In our tests on 61 crystals, our DFT code and VASP agreed within 0.05 eV on a centre and 1 point on a share nine times in ten, but another choice of orbitals often changes a share by 10 to 60% of itself, and typically moves a centre by 0.1 eV, or by 0.3 for an early metal's d and 0.7 for a metal's p."}, "notes": ["Our DFT code projects the states on free atoms' orbitals, made orthogonal by Löwdin's method, and our own script averages over energy, so counts and shares are approximate.", "A shell's centre is the mean energy of the middle 80% of its filled states, over all its element's atoms, and its marks are the means around their 10% and 90% points. Its count includes its share of the bonds, so a formally empty shell has one too.", "Energies are from the Fermi level, and states are counted down to −12 eV, or −17 for La 5d, In 5s, In 5p and Al 3p. A shell may have gaps between its marks, so its centre is a mean and needn't be a level. Weight in a distant band can pull a mark far out, and the centre too.", "Densities of states are of both spins, and are converged to about 5%, except beside narrow peaks and in dips. Those at the Fermi level are averaged over about 0.1 eV, so beside a steep edge they take in its tail.", "The rest of the states lies in shells that aren't named, such as most elements' outer s, or in no orbital, as between the atoms. Most metals' empty p shells aren't projected on, so their neighbours' counts and shares take in part of that weight.", "The d shell of La is wide enough to take in part of the neighbours' states, so its weight in the filled states and at the Fermi level can be too high.", "The f shell of La is empty in the free atom, so its count is mixed in from other states, and its weight in the filled states and at the Fermi level depends much on the projection.", "These states are calculated without spin–orbit coupling, which would split In 5p."], "values": {"filled_shells": {"La 5d": {"electrons_per_atom": 2.0, "centre_eV": -2.34, "lower_mark_eV": -5.9, "upper_mark_eV": -0.2}, "La 4f": {"electrons_per_atom": 0.1, "centre_eV": -1.9, "lower_mark_eV": -4.5, "upper_mark_eV": -0.2}, "Pd 4d": {"electrons_per_atom": 9.3, "centre_eV": -3.53, "lower_mark_eV": -4.7, "upper_mark_eV": -2.4}, "In 5s": {"electrons_per_atom": 1.1, "centre_eV": -5.86, "lower_mark_eV": -7.9, "upper_mark_eV": -1.5}, "In 5p": {"electrons_per_atom": 2.1, "centre_eV": -2.71, "lower_mark_eV": -6.1, "upper_mark_eV": -0.3}, "Al 3p": {"electrons_per_atom": 2.0, "centre_eV": -2.6, "lower_mark_eV": -5.3, "upper_mark_eV": -0.3}}, "states_at_the_fermi_level_per_eV_per_atom": 0.67, "mean_states_per_eV_per_atom_in_ranges_from_the_fermi_level": {"−1.5 to 0 eV": 0.5, "−0.3 to 0 eV": 0.59, "0 to 0.3 eV": 0.65, "0 to 1.5 eV": 0.53}, "shares_at_the_fermi_level_percent": {"Al 3p": 34, "La 5d": 31, "Pd 4d": 13, "In 5p": 9, "La 4f": 3, "In 5s": 1, "the rest": 10}, "states_at_the_fermi_level_per_eV_per_atom_of_its_element": {"La 5d": 1.03, "La 4f": 0.088, "Pd 4d": 0.22, "In 5s": 0.036, "In 5p": 0.62, "Al 3p": 0.75}}, "structure": {"cell": {"a": 4.486, "c": 10.176}, "sites": [["La", "2g", 0, 0.5, 0.2426], ["Pd", "1a", 0, 0, 0], ["Pd", "1b", 0.5, 0.5, 0], ["Pd", "2g", 0, 0.5, 0.6428], ["In", "1c", 0.5, 0.5, 0.5], ["Al", "1d", 0, 0, 0.5], ["Al", "2g", 0, 0.5, 0.886]], "relaxed_in": "r²SCAN", "starting_structure": "a calculated one from the Alexandria database"}, "ground_state": {"method": "r²SCAN", "program": "our DFT code", "energy_above_hull_meV_per_atom": 43, "magnetic_order": "none"}, "notes_on_the_results": {"notes": ["Within 1.5 eV of the Fermi level the density of states, per eV and atom and averaged over about 0.1 eV, is highest (0.67) at the Fermi level. Within 1.5 eV of the Fermi level it is lowest (0.30) at the lower end of that range."]}, "run_times": {"this_property": ["Our DFT code, r²SCAN single point with density of states (10 atoms, 256 k-points, 1,575-point k-mesh for the density of states): 32 s on 16 vCPUs (AMD EPYC)."]}}